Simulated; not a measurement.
{"formula": "RbGdCl4", "space_group": "P-1", "property": "relaxed structure and formation energy", "method": {"name": "r²SCAN+rVV10", "program": "dft"}, "notes": ["A learned potential took the relaxation's first steps, and DFT finished it. No distortion of lower symmetry was looked for, except any that an order of spins or orbitals brings, so the crystal may be unstable against one.", "The hull is built from a list of measured and predicted phases of these elements, in the same method. Most of those were relaxed by a learned potential and then loosely by DFT, which in a few left the potential's cell as it was.", "A label such as Cl1 counts that element's sites, in the structure's order.", "The formation energy is relative to bcc Rb, ferromagnetic hcp Gd and Cl₂ molecules.", "Its gap is called direct or indirect in the zone of the magnetic cell, which is twice as large as the crystal's primitive cell and folds its bands.", "The gap of a halide in r²SCAN+rVV10 is typically 25 to 35% too narrow, by our tests.", "r²SCAN+rVV10 can choose the wrong magnetic order, or give one to a crystal that really has none."], "caution": "Some of these results are doubtful; see the notes after them.", "values": {"formation_energy_eV_per_atom": -2.592, "energy_above_hull_meV_per_atom": 17, "cohesive_energy_eV_per_atom": 4.32, "band_gap_eV": 3.93, "gap_is_direct": true, "least_direct_gap_eV": 3.93, "density_g_per_cm3": 3.74, "volume_Å3_per_atom": 28.43, "magnetic_order": "antiferromagnetic", "kind_of_order_is_decided_in_this_method": false, "net_moment_μB_per_formula_unit": 0.0, "dimensions_of_bonding": 3, "is_polar": false, "nearest_neighbours_Å": {"Gd–Cl": 2.66, "Rb–Cl": 3.21}, "neighbours": {"Rb": "9 Cl at 3.21 to 3.71 Å", "Gd": "7 Cl at 2.66 to 2.90 Å", "Cl1": "2 Gd at 2.73 and 2.74 Å (100° apart) and 2 Rb at 3.23 and 3.29 Å", "Cl2": "2 Gd at 2.77 Å (108° apart) and 2 Rb at 3.32 and 3.61 Å", "Cl3": "1 Gd at 2.66 Å and 4 Rb at 3.33 to 3.71 Å", "Cl4": "2 Gd at 2.67 and 2.90 Å (105° apart) and 1 Rb at 3.21 Å"}, "lowest_mixture_of_other_formulas": [{"formula": "RbGd2Cl7", "space_group": "Pnma", "share_of_atoms": 0.556, "formation_energy_eV_per_atom": -2.646, "structure_is_from": "the Materials Project"}, {"formula": "Rb2GdCl5", "space_group": "Pnma", "share_of_atoms": 0.444, "formation_energy_eV_per_atom": -2.562, "structure_is_from": "the Materials Project"}], "energy_above_that_mixture_meV_per_atom": 17}, "structure": {"cell": {"a": 6.428, "b": 6.761, "c": 7.977, "alpha": 90, "beta": 93.94, "gamma": 99.49}, "sites": [["Rb", "2i", 0.2293, 0.2792, 0.0426], ["Gd", "2i", 0.1977, 0.795, 0.4437], ["Cl", "2i", 0.0905, -0.0012, 0.713], ["Cl", "2i", 0.1104, 0.5093, 0.6896], ["Cl", "2i", 0.3245, 0.7668, 0.1356], ["Cl", "2i", 0.4126, 0.2045, 0.418]], "relaxed_in": "r²SCAN+rVV10", "before_relaxation": {"source": "a guess, made by putting other elements into another crystal's structure, and relaxing or resizing it with learned potentials", "space_group": "P-1", "cell": {"a": 6.797, "b": 6.896, "c": 7.841, "alpha": 90.67, "beta": 90.02, "gamma": 102.56}, "sites": [["Rb", "2i", 0.2311, 0.29, 0.0366], ["Gd", "2i", 0.2035, 0.8017, 0.4471], ["Cl", "2i", 0.0622, 0.0023, 0.7107], ["Cl", "2i", 0.1004, 0.5067, 0.6868], ["Cl", "2i", 0.3432, 0.7591, 0.1383], ["Cl", "2i", 0.4348, 0.1962, 0.4098]]}}, "notes_on_the_results": {"notes": ["The lowest orders that were compared lie within 1 meV per magnetic atom of each other, so in this method the crystal would order only below about 10 K, if at all, unless other pairs of spins couple more strongly.", "Through its 7 Cl, Gd shares edges with 3 Gd. That count leaves out Rb.", "Learned potentials relaxed some other structures of this formula and put them higher, and DFT didn't calculate them, so one may still be lower.", "The magnetic order is undecided, since the lowest states are too close to rank with confidence."], "on_the_method": {"known_error": "On compounds with a large volume per atom in our tests, it missed measured formation enthalpies by 0.06 eV per atom and volumes by 1.7% on average. Its competing phases and elements may have used any of our builds. Put on one zero, their energies agreed within 0.13 meV per atom in nine of ten, but about one magnetic run in fifty ended in another state."}}, "run_times": {"relaxation_and_ground_state": ["The learned potential PET-OMat, first guess at the structure, which DFT may not use (12 atoms): 10 s on 4 vCPUs (AMD EPYC).", "r²SCAN+rVV10 single point, 31 runs (spin-polarised): from 5 s (12 atoms, 24 k-points, light settings) to 36 s (24 atoms, 60 k-points) on 16 vCPUs, summing to 6.1 min.", "r²SCAN+rVV10 relaxation, 4 runs (spin-polarised): from 11 s (12 atoms, 32 k-points, 2 steps) to 33 s (24 atoms, 18 k-points, 6 steps) on 16 vCPUs (Intel Xeon), summing to 76 s.", "r²SCAN+rVV10 single point with band energies, 2 runs (24 atoms, 60 k-points, spin-polarised): 1.7 min (bands at 65 k-points) and 2.5 min (bands at 52 k-points) on 16 vCPUs (Intel Xeon).", "Together these used 3.1 vCPU-hours."]}}